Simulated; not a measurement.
{"formula": "Rb2SnI6", "space_group": "Fm-3m", "property": "lattice thermal conductivity", "of": {"temperature_K": 300}, "method": {"name": "harmonic phonons by finite displacements in r²SCAN+rVV10", "program": "Our DFT code for the forces and phonopy 4.13 for the interpolation, with our own scripts for the force constants and sums", "known_error": "In our tests of r²SCAN, 11 of 136 crystals with a measured structure had an imaginary mode, and in 7 crystals whose lowest mode was at 20i to 73i cm⁻¹, VASP's lay within 9 cm⁻¹ of it."}, "notes": ["The values leave out spin–orbit coupling.", "The remaining notes are on the crystal's structure and ground state.", "A real form can lie above another if it is made at high pressure or temperature. DFT can also misrank two forms, as r²SCAN puts rutile above anatase, and hcp Co above bcc.", "The ground state's two gaps alone don't show whether spin–orbit coupling has inverted the bands."], "caution": "Some of these results are doubtful; see the notes after them.", "values": {"conductivity_W_per_m_K": null}, "structure": {"cell": {"a": 11.505}, "sites": [["Rb", "8c", 0.25, 0.25, 0.25], ["Sn", "4a", 0, 0, 0], ["I", "24e", 0.2489, 0, 0]], "relaxed_in": "r²SCAN+rVV10", "starting_structure": "a measured one from the Crystallography Open Database"}, "ground_state": {"method": "r²SCAN+rVV10", "program": "our DFT code", "energy_above_hull_meV_per_atom": 11, "magnetic_order": "none"}, "notes_on_the_results": {"notes": ["No conductivity was calculated, since the Boltzmann equation needs every phonon to be real.", "With so small a gap the electrons are smeared by 0.15 eV, as a metal's are, which can put some of them across it.", "There are imaginary modes at 2 of the 3 wavevectors that were calculated. The lowest calculated mode is 26i cm⁻¹ at Γ. It has 100% of its kinetic energy on I. I moves furthest. So the crystal would distort at 0 K, unless zero-point motion prevents it. Heat can make such a structure stable, which harmonic phonons can't show.", "The remaining notes are on the crystal's structure and ground state.", "The crystal lies 11 meV per atom above another structure of this formula, one from Alexandria in space group P2_1/c.", "In r²SCAN+rVV10, a gap as narrow as this crystal's is often half the real one, or less."]}, "run_times": {"this_property": ["Our DFT code, r²SCAN+rVV10 single point, 2 runs (9 atoms): 19 s (6×6×6 k-mesh) and 26 s (8×8×8 k-mesh) on 4 vCPUs (AMD EPYC).", "Our DFT code, r²SCAN+rVV10 single point, 22 runs: from 20 s (9 atoms, 6×6×6 k-mesh) to 1.9 min (18 atoms, 256 k-points) on 16 vCPUs (AMD EPYC), summing to 21 min.", "phonopy, phonon spectrum and thermal properties from given force constants (9 atoms): 2 s on 4 vCPUs (AMD EPYC).", "phonopy, phonon density of states from given force constants (9 atoms): 2 s on 4 vCPUs (AMD EPYC).", "Together these used 5.7 vCPU-hours."]}}